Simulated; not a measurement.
{"formula": "La2GeSe", "space_group": "Pmmn", "property": "plasma frequency and Fermi velocity", "method": {"name": "r²SCAN+rVV10", "program": "The DFT code and BoltzTraP2 26.3.1", "known_error": "In our tests on 28 metals, its plasma frequencies missed the measured ones by 13% in the median and were mostly too high, most of all in the magnets Fe and FeSn, at 1.7 and 2.6 times the measured."}, "notes": ["BoltzTraP2 interpolated the bands from 7095 irreducible k-points. The sums over the Fermi surface are at 300 K, without spin–orbit coupling. The plasma frequency is Drude's, unscreened. All electrons are taken to have one mean free path λ, which isn't calculated. Correlations that make electrons heavier are left out."], "caution": "Some of these results are doubtful; see the notes after them.", "structure": {"origin_choice": 2, "cell": {"a": 4.384, "b": 6.159, "c": 8.783}, "sites": [["La", "2a", 0.25, 0.25, 0.1189], ["La", "2a", 0.25, 0.25, 0.6325], ["Ge", "2b", 0.25, 0.75, 0.1318], ["Se", "2b", 0.25, 0.75, 0.6219]], "relaxed_in": "r²SCAN+rVV10", "starting_structure": "a calculated one from the Alexandria database"}, "values": {"plasma_frequency_eV": 1.11, "rms_fermi_velocity_1e5_m_per_s": 3.19, "resistivity_times_mean_free_path_1e-16_ohm_m2": 135, "lowest_plasma_frequency_eV": 0.94, "highest_plasma_frequency_eV": 1.33, "resistivity_times_mean_free_path_along_best_axis_1e-16_ohm_m2": 95.3, "resistivity_times_mean_free_path_along_worst_axis_1e-16_ohm_m2": 178}, "ground_state": {"method": "r²SCAN+rVV10", "program": "dft", "energy_above_hull_meV_per_atom": 11, "magnetic_order": "none"}, "notes_on_the_results": {"notes": ["The plasma frequency is 1.33 eV along a, 1.04 along b and 0.94 along c, with a root mean square of 1.11. On their own k-mesh, these sums have 0.14 states per eV and atom at the Fermi level.", "The resistivity times λ is 95.3 × 10⁻¹⁶ Ω m² along a, 165 along b and 178 along c, with a harmonic mean of 135.", "In this method it has few carriers, whose number rests on a slight overlap of the bands, so these figures are only rough.", "The remaining notes are on the crystal's structure and ground state.", "Another structure of this formula, one from Alexandria in space group C2/c, lies 10 meV per atom below the crystal.", "The ground state's bands, in r²SCAN+rVV10, touch or overlap only slightly, and that functional can close a real gap."]}, "run_times": {"this_property": ["r²SCAN+rVV10 single point with band energies, 14 runs (8 atoms, 210 k-points): from 9 s (bands at 69 k-points) to 58 s (bands at 2,365 k-points) on 16 vCPUs (AMD EPYC), summing to 6.1 min.", "BoltzTraP2, band interpolation and Boltzmann transport, 5 runs (8 atoms, 7 bands): from 3 s (69 irreducible k-points) to 37 s (2,608 irreducible k-points) on 4 vCPUs (AMD EPYC), summing to 54 s.", "BoltzTraP2, band interpolation and Boltzmann transport (8 atoms, 7 bands, 7,095 irreducible k-points): 4.2 min on 32 vCPUs (AMD EPYC).", "Together these used 3.9 vCPU-hours."]}}